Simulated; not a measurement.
{"series": "N, at the vacancy that O257 leaves in a stack of amorphous HfO₂ on amorphous InGa₃Zn₂O₈, and in stacks made from the same glass, by the channel's share of In among In and Ga", "what_changes": "the channel's share of In among In and Ga, and with it the glass's own bonds and built-in field, as it rearranged when its cations were replaced. So a change between members is partly an accident of this small cell, and needn't have the sign of the mean over a film", "about": "These values are gathered from the members' own records, and the series may have further members that aren't given here. A pair of members is compared in the methods that have both. The methods disagree on it if two put it in opposite orders, each by more than any stated margin, and it's otherwise too close to tell if one is within that margin. Signs are counted likewise. A percentage is null where the mean size is within the margin. Agreement between methods doesn't show that they're right.", "quantities": [{"quantity": "the binding energy against the free atoms or radicals, in eV, with the Fermi level at mid-gap in the material that each member names", "methods_and_checks": ["Plane-wave PAW DFT, with waves that fade out about a cutoff of 510 eV and end at 561, the one k-point (¼, ¼, ¼) and 0.01 eV of Gaussian smearing. The meta-GGA r²SCAN and the screened hybrid HSE06 each relaxed all the atoms, at a fixed lattice. The learned potential PET-MAD proposed the forms. Each defect is in its lowest held charge, and a group such as OH is whole unless a note says otherwise. A layer's band edges are calculated apart, in the same functional on a k-mesh, and lined up by the potential at its inner atoms. They are the bulk material's, and lack a thin layer's confinement, though a monolayer's are those of the lone sheet. A crystal's have r²SCAN's shift from spin–orbit coupling, which nothing else has, and a glass's lie in the tails of its bands. Against 10 measured activation energies of H₂'s reaction with dangling bonds and of the H's loss, with zero-point terms, HSE06 was 0.35 eV off on average (16% of their size). That missed our marks, but beat predicting no change between like cases. The others' mean misses were: HISS 0.36 eV (17%), r²SCAN 0.39 eV (18%). At the Si and Ge of a channel, its barriers counted from H₂ in the gas were on average 0.33 eV too low (21%), and its energies to free an H atom 0.48 eV too high (18%). Some of the measured barriers count from H₂ dissolved in the oxide, which could move that first error by 0.1 eV (6%) either way. Those are all in Si, SiGe, SiC or SiO₂, and no other material's, passivant's or step's energy was checked. r²SCAN's anharmonic X–H stretches were on average 2.6% from 12 measured ones, some of them on free surfaces. That failed our check, as it did no better between like cases than predicting no change. Against 10 measured levels of dangling bonds at Si and SiC under SiO₂, HSE06 was 0.58 eV off on average (28% of the gap). That failed our check, as it did no better between like cases than predicting no change. On Si its +1/0 levels were on average 0.31 eV too low (28%), and its 0/−1 levels 0.13 eV too high (12%). On SiC those of a C adatom over a second-layer C, which may not be the measured centre, were 2.01 eV too high (62%). Against 46 measured levels of main-group defects in bulk crystals, placed in the middle of such stacks' channels, HSE06 gave a value for 43, and was 0.13 eV off on average (7% of the gap). That missed our marks, but beat predicting no change between like cases. Against 24 measured levels of transition metals placed likewise, HSE06 was 0.18 eV off on average (13% of the gap). That passed our check. Against 9 measured levels in insulators, which are less surely assigned, HSE06 gave a value for 7, and was 0.54 eV off on average (8% of the insulator's calculated gap), mostly too low. That missed our marks, but beat predicting no change between like cases. Against 36 measured valence offsets at insulators, HSE06 was 0.73 eV off on average (36% of their size), mostly too low. That missed our marks, but beat predicting no change between like cases. HSE06's isotropic hyperfine couplings were a median of 22% from 9 measured ones. That missed our marks, but beat predicting no change between like cases."], "members": [{"member": "25%: a vacancy of O, with amorphous InGa₃Zn₂O₈", "note": "At mid-gap HSE06 has the charge +2 when bare, and +5 with the passivant. Bare: In HSE06's charge +2 and +1 the atoms that have moved or rebonded reach nearly or right across the cell, so that form may need its own periodic images. Bare: In r²SCAN charge +2 lies 0.51 eV lower, by its relaxation alone, once the defect has moved to a site nearby, which isn't counted here. Bare: In HSE06 these atoms have left their sites in the clean stack, by up to 1.5 Å: in charge +1, Zn51. The energies and levels of such a charge include that rearrangement. With the passivant: In HSE06 these atoms have left their sites in the clean stack, by up to 2.5 Å: in charge +5, Zn42, O88, O139 and O210; in charge +4 and +3, O88, O117 and O139; in charge +2 and +1, O88 and O117. The energies and levels of such a charge include that rearrangement. With the passivant: In charge +5 the atoms ended in different forms in HSE06 and r²SCAN, so part of their difference is one of structure. With the passivant: In HSE06's charge +5, +4, +3, +2 and +1 the stack has rebonded well beyond the defect, and an atom over 5 Å away has moved by over 1 Å. Its energy and levels include that rearrangement. With the passivant: In HSE06 the far atoms' potential fits the model of charge +5 poorly, so its correction is less sure.", "r²SCAN": 3.54}, {"member": "75%: a vacancy of O, with amorphous In₃GaZn₂O₈", "note": "At mid-gap HSE06 has the charge +2 when bare, and +5 with the passivant. In HSE06's charge +5 the passivant has left the vacancy's neighbours, and bonds only to O78 and O191. The vacancy has itself moved or spread, so that charge's energies and levels include a rearrangement, which the bare defect's may lack. In HSE06's charge +4 the passivant has left the vacancy's neighbours, and bonds only to O78 and O191. The vacancy has itself moved or spread, so that charge's energies and levels include a rearrangement, which the bare defect's may lack. In HSE06's charge +3 the passivated vacancy has moved or spread, by the test that the bare one has. Such a charge's energies and levels include that rearrangement. With the passivant: In HSE06 these atoms have left their sites in the clean stack, by up to 3.3 Å: in charge +5, +4 and +3, Ga11 and O201; in charge +2, O201 and O210; in charge −1, Ga11 and Zn51. The energies and levels of such a charge include that rearrangement. With the passivant: In HSE06's charge +5 and +4 the stack has rebonded well beyond the defect, and an atom over 5 Å away has moved by over 1 Å. Its energy and levels include that rearrangement. "}]}, {"quantity": "the energy that passivation takes up, in eV, with atoms exchanged with their elements and the Fermi level at mid-gap in the material that each member names", "methods_and_checks": ["Plane-wave PAW DFT, with waves that fade out about a cutoff of 510 eV and end at 561, the one k-point (¼, ¼, ¼) and 0.01 eV of Gaussian smearing. The meta-GGA r²SCAN and the screened hybrid HSE06 each relaxed all the atoms, at a fixed lattice. The learned potential PET-MAD proposed the forms. Each defect is in its lowest held charge, and a group such as OH is whole unless a note says otherwise. A layer's band edges are calculated apart, in the same functional on a k-mesh, and lined up by the potential at its inner atoms. They are the bulk material's, and lack a thin layer's confinement, though a monolayer's are those of the lone sheet. A crystal's have r²SCAN's shift from spin–orbit coupling, which nothing else has, and a glass's lie in the tails of its bands. Against 10 measured activation energies of H₂'s reaction with dangling bonds and of the H's loss, with zero-point terms, HSE06 was 0.35 eV off on average (16% of their size). That missed our marks, but beat predicting no change between like cases. The others' mean misses were: HISS 0.36 eV (17%), r²SCAN 0.39 eV (18%). At the Si and Ge of a channel, its barriers counted from H₂ in the gas were on average 0.33 eV too low (21%), and its energies to free an H atom 0.48 eV too high (18%). Some of the measured barriers count from H₂ dissolved in the oxide, which could move that first error by 0.1 eV (6%) either way. Those are all in Si, SiGe, SiC or SiO₂, and no other material's, passivant's or step's energy was checked. r²SCAN's anharmonic X–H stretches were on average 2.6% from 12 measured ones, some of them on free surfaces. That failed our check, as it did no better between like cases than predicting no change. Against 10 measured levels of dangling bonds at Si and SiC under SiO₂, HSE06 was 0.58 eV off on average (28% of the gap). That failed our check, as it did no better between like cases than predicting no change. On Si its +1/0 levels were on average 0.31 eV too low (28%), and its 0/−1 levels 0.13 eV too high (12%). On SiC those of a C adatom over a second-layer C, which may not be the measured centre, were 2.01 eV too high (62%). Against 46 measured levels of main-group defects in bulk crystals, placed in the middle of such stacks' channels, HSE06 gave a value for 43, and was 0.13 eV off on average (7% of the gap). That missed our marks, but beat predicting no change between like cases. Against 24 measured levels of transition metals placed likewise, HSE06 was 0.18 eV off on average (13% of the gap). That passed our check. Against 9 measured levels in insulators, which are less surely assigned, HSE06 gave a value for 7, and was 0.54 eV off on average (8% of the insulator's calculated gap), mostly too low. That missed our marks, but beat predicting no change between like cases. Against 36 measured valence offsets at insulators, HSE06 was 0.73 eV off on average (36% of their size), mostly too low. That missed our marks, but beat predicting no change between like cases. HSE06's isotropic hyperfine couplings were a median of 22% from 9 measured ones. That missed our marks, but beat predicting no change between like cases."], "members": [{"member": "25%: a vacancy of O, with amorphous InGa₃Zn₂O₈", "note": "At mid-gap HSE06 has the charge +2 when bare, and +5 with the passivant. Bare: In HSE06's charge +2 and +1 the atoms that have moved or rebonded reach nearly or right across the cell, so that form may need its own periodic images. Bare: In r²SCAN charge +2 lies 0.51 eV lower, by its relaxation alone, once the defect has moved to a site nearby, which isn't counted here. Bare: In HSE06 these atoms have left their sites in the clean stack, by up to 1.5 Å: in charge +1, Zn51. The energies and levels of such a charge include that rearrangement. With the passivant: In HSE06 these atoms have left their sites in the clean stack, by up to 2.5 Å: in charge +5, Zn42, O88, O139 and O210; in charge +4 and +3, O88, O117 and O139; in charge +2 and +1, O88 and O117. The energies and levels of such a charge include that rearrangement. With the passivant: In charge +5 the atoms ended in different forms in HSE06 and r²SCAN, so part of their difference is one of structure. With the passivant: In HSE06's charge +5, +4, +3, +2 and +1 the stack has rebonded well beyond the defect, and an atom over 5 Å away has moved by over 1 Å. Its energy and levels include that rearrangement. With the passivant: In HSE06 the far atoms' potential fits the model of charge +5 poorly, so its correction is less sure.", "HSE06": -0.01, "r²SCAN": 1.25}, {"member": "75%: a vacancy of O, with amorphous In₃GaZn₂O₈", "note": "At mid-gap HSE06 has the charge +2 when bare, and +5 with the passivant. In HSE06's charge +5 the passivant has left the vacancy's neighbours, and bonds only to O78 and O191. The vacancy has itself moved or spread, so that charge's energies and levels include a rearrangement, which the bare defect's may lack. In HSE06's charge +4 the passivant has left the vacancy's neighbours, and bonds only to O78 and O191. The vacancy has itself moved or spread, so that charge's energies and levels include a rearrangement, which the bare defect's may lack. In HSE06's charge +3 the passivated vacancy has moved or spread, by the test that the bare one has. Such a charge's energies and levels include that rearrangement. With the passivant: In HSE06 these atoms have left their sites in the clean stack, by up to 3.3 Å: in charge +5, +4 and +3, Ga11 and O201; in charge +2, O201 and O210; in charge −1, Ga11 and Zn51. The energies and levels of such a charge include that rearrangement. With the passivant: In HSE06's charge +5 and +4 the stack has rebonded well beyond the defect, and an atom over 5 Å away has moved by over 1 Å. Its energy and levels include that rearrangement. "}]}, {"quantity": "the level +5/+4 with the passivant, in eV over the valence edge of the material that each member names"}, {"quantity": "the level +4/+3 with the passivant, in eV over the valence edge of the material that each member names"}, {"quantity": "the level +3/+2 with the passivant, in eV over the valence edge of the material that each member names"}, {"quantity": "the level +2/+1 with the passivant, in eV over the valence edge of the material that each member names"}, {"quantity": "the level +1/0 with the passivant, in eV over the valence edge of the material that each member names"}, {"quantity": "the level 0/−1 with the passivant, in eV over the valence edge of the material that each member names"}]}